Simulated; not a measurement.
{"title": "Infrared bands before and after a step. Later ligand exchange, on amorphous SiO₂ with 4.1 OH per nm²: first HfCp(NMe₂)₃ binds at O–H and loses NMe₂ as HNMe₂; and in this step the grafted group loses NMe₂ as HNMe₂ to another O–H", "sort": "later ligand exchange", "process": "Steps of this sort occur in a precursor's half-cycle of atomic layer deposition. These molecules and this surface are one of many combinations that were calculated for comparison, and need not be a working process.", "equation": "O–H* + O–Hf(C₅H₅)(NMe₂)₂* → (O)₂Hf(C₅H₅)(NMe₂)* + HNMe₂", "notation": "A star marks what is bound to the surface. The atoms before a grafted atom count the surface's hydrogens that its ligands have taken, and it may be bonded to more. Cp is cyclopentadienyl and NMe₂ is dimethylamido.", "surface": "amorphous SiO₂ with 4.1 OH per nm², carrying the product of O–H* + HfCp(NMe₂)₃ → O–Hf(C₅H₅)(NMe₂)₂* + HNMe₂. Its Hf atom is bonded to one O of the face's own", "molecules": ["HfCp(NMe₂)₃, (cyclopentadienyl)tris(dimethylamido)hafnium", "HNMe₂, dimethylamine"], "series": [{"series": "on several surfaces: first HfCp(NMe₂)₃ binds at X–H and loses NMe₂ as HNMe₂; and in this step the grafted group loses NMe₂ as HNMe₂ to another X–H", "what_changes": "the surface", "here": "amorphous SiO₂ with 4.1 OH per nm²"}, {"series": "on amorphous SiO₂ with 4.1 OH per nm²: first M(C₅H₅)(NMe₂)₃ binds at O–H and loses NMe₂ as HNMe₂; and in this step the grafted group loses NMe₂ as HNMe₂ to another O–H", "what_changes": "the central atom M", "here": "Hf"}, {"series": "on amorphous SiO₂ with 4.1 OH per nm²: first a precursor of Hf binds at O–H and loses NMe₂ as HNMe₂; and in this step the grafted group loses NMe₂ as HNMe₂ to another O–H", "what_changes": "the rest of the precursor", "here": "HfCp(NMe₂)₃"}, {"series": "on amorphous SiO₂ with 4.1 OH per nm²: HfCp(NMe₂)₃ loses one NMe₂ after another, the first as it arrives from the gas", "what_changes": "the number of ligands already lost", "here": 1}], "method": {"structures": "The slab was cut from a glass that the learned potential PET-MAD-S 1.6 quenched from the melt, and that r²SCAN+rVV10 relaxed to zero stress. Its lower part is held, and the cut bonds there are capped with H or OH. That potential chose which silanols to condense, and annealed the top, and r²SCAN+rVV10 then chose among several forms. This is one patch of 1.5 nm² of one glass, whose sites differ from each other and from other patches'. It has strained small rings, and hollows about 5 Å deep. The first exchange was kept to silanols with another Si's within 3.2 Å, so that a second is in reach. A learned potential (or in a few steps a rule) proposed the step's product, and r²SCAN+rVV10 in our DFT code relaxed it and the surface before the step. Lower forms may exist. The periodic cell is 12.05 by 12.04 Å at 91°, with about 10 Å of vacuum along z. For this record each method relaxed all but the 34 held atoms again, in that same cell, by our quasi-Newton optimiser on VASP's forces, to 0.015 eV/Å unless a doubt says otherwise.", "dft": "Plane-wave PAW DFT in VASP 6.6.1, with a cutoff of 520 eV, the Γ point alone, Gaussian smearing of 0.01 eV, a dipole correction, and no spin unless a note says so. A value is r²SCAN+rVV10's unless it names another method.", "vibrations": "Each method's force constants are from central differences of its forces, at ±0.03 Å, or ±0.015 Å for an H on C, N, O, F or another H. Only the atoms whose positions are listed move: the added and the reacting groups, some other groups whose bond to H the step stretches, shortens or turns, and some of the atoms that hold them. The others are held in place, and atoms that a translation of the slab relates share their constants.", "bands": "A band gathers nearby modes with one assignment, and gives their summed intensity and their mean wavenumber, weighted by the intensities of r²SCAN+rVV10's modes. Another method's modes, and those with every moving H replaced by D, are matched by overlap, and left out where that is poor. Modes under 300 cm⁻¹ aren't given, nor the slab's own, nor most that are dark because like groups move out of phase. A band's coupling is the kinetic energy that the held neighbours would have as free masses, as a share of its own. It's stated from 4%, where the band is less sure, and the band is left out from 8%, or from 30% for a ligand's own motion. Some that are given still lie among the slab's own phonons, and would mix with them.", "assignments": "Our code makes the assignments, by each bond's share of the potential energy and the bends' kinetic energies. Shares are rough for bends, and for bonds in a ring or a bridge, so a name with a share under half is unsure too. “On” lists a group's bonded neighbours, and a dash says nothing of a bond's order. Symmetric and antisymmetric compare a bridge's bonds to like atoms, and otherwise the like bonds of the atom that is named first. A skeletal bend changes the directions of the named atom's bonds to heavy atoms. Its share is scaled down above 1100 cm⁻¹, where such motion is mostly recoil. A group is called hydrogen-bonded if its H points towards a C, N, O or F within 2.2 Å, and weakly so within 2.6 Å. Those limits are 2.3 and 2.9 Å for a heavier chalcogen or halogen, and 1.8 and 2.05 Å for a hydride. A force constant is the Cartesian one between the bond's two atoms, along the bond, and not a valence one.", "intensities": "An intensity is the usual double-harmonic one, per mole of cells, for only the named directions of the field. The normal one is from the slope of the whole cell's dipole, so it includes the slab's screening, and is that for a field in the vacuum. That slope is found from the forces in fields of ±0.1 V/Å in PBEsol, and otherwise from the displacements. The in-plane one sums both directions, from PBEsol's Born charges by perturbation theory, with no dipole correction. These are rough on so few k-points, and what their sum misses zero by is taken off the slab's own heavy atoms. ", "anharmonicity": "“With anharmonicity” is an estimate for stretches of H, which takes each bond as a Morse oscillator whose exponent is from DFT's forces at ±0.06 Å, with one exponent for all of a carbon's H. It's rough for hydrogen-bonded groups."}, "known_errors": ["Against 27 measured bands of groups on oxides and nitrides, mostly as powders or films, r²SCAN+rVV10's wavenumbers (with anharmonicity for stretches of H, and otherwise harmonic) are a median 1.5% off, or 27 cm⁻¹, with 11 too high. 25 are within 6%, and the worst is 9% off. Of 24 differences of 20 cm⁻¹ or more between like bands, 19 have the right sign, and their median error is 60%. 2 more measured bands couldn't be matched with a calculated one. 1 hadn't finished, and couldn't turn the verdict. That missed our marks, which were a median of 2.5%, nine in ten within 6%, four signs in five, and differences to 50%.", "Intensities weren't checked on surfaces. In 21 measured bands of 8 small gases, r²SCAN+rVV10's are a median 18% off, and lie between 0.7 and 1.6 times the measured ones, which are themselves unsure by 10 to 20%.", "The former's intensities of over 10 km/mol changed by a median of under 1% (at most 87%).", "The former's intensities of over 10 km/mol changed by a median 3% (at most 25%).", "Wavenumbers are unscaled, and are for this one structure at rest, with its periodic images moving in phase. Overtones, Fermi resonances, line widths, temperature, other conformers and sites, and coupling to groups that are held are all left out."], "before_the_step": {"moving_atoms": "HfSi₄C₉H₂₀N₂O₄", "modes_given": "74 of 120", "bands": [{"assignment": "O–H stretch of hydrogen-bonded OH on Si", "at": "O96", "modes": 1, "harmonic_per_cm": {"r²SCAN+rVV10": 3534, "rev-vdW-DF2": 3373, "PBEsol": 3292}, "with_anharmonicity_per_cm": 3306, "harmonic_with_D_per_cm": 2574, "bond_Å": {"r²SCAN+rVV10": 0.976, "rev-vdW-DF2": 0.989, "PBEsol": 0.995}, "force_constant_eV_per_Å2": 42.8, "hydrogen_bond": "1.91 Å from H to O"}, {"assignment": "O–H stretch of hydrogen-bonded OH on Si", "at": "O98", "modes": 1, "harmonic_per_cm": {"r²SCAN+rVV10": 3427, "rev-vdW-DF2": 3273, "PBEsol": 3139}, "with_anharmonicity_per_cm": 3180, "harmonic_with_D_per_cm": 2498, "bond_Å": {"r²SCAN+rVV10": 0.979, "rev-vdW-DF2": 0.992, "PBEsol": 1.001}, "force_constant_eV_per_Å2": 40.7, "hydrogen_bond": "1.68 Å from H to O"}, {"assignment": "C–H stretch of CH on two C and Hf", "at": "C102 C103 C104 C105 C106", "modes": 5, "harmonic_per_cm": {"r²SCAN+rVV10": 3226, "rev-vdW-DF2": 3144, "PBEsol": 3151}, "range_per_cm": [3198, 3235], "with_anharmonicity_per_cm": 3102, "harmonic_with_D_per_cm": 2395, "normal_intensity_km_per_mol": {"r²SCAN+rVV10": 1.7, "rev-vdW-DF2": 1.4, "PBEsol": 1.4}, "in_plane_intensity_km_per_mol": {"PBEsol": 6.3}, "bond_Å": {"r²SCAN+rVV10": 1.081, "rev-vdW-DF2": 1.089, "PBEsol": 1.091}, "force_constant_eV_per_Å2": 33.6}, {"assignment": "antisymmetric C–H stretch of CH₃ on N", "at": "C112 C114 C121 C123", "modes": 4, "harmonic_per_cm": {"r²SCAN+rVV10": 3064, "rev-vdW-DF2": 2984, "PBEsol": 2999}, "range_per_cm": [3051, 3109], "by_field_per_cm": {"normal": 3083, "in_plane": 3061}, "with_anharmonicity_per_cm": 2931, "harmonic_with_D_per_cm": 2268, "normal_intensity_km_per_mol": {"r²SCAN+rVV10": 19, "rev-vdW-DF2": 17, "PBEsol": 12}, "in_plane_intensity_km_per_mol": {"PBEsol": 40}, "bond_Å": {"r²SCAN+rVV10": 1.094, "rev-vdW-DF2": 1.103, "PBEsol": 1.105}, "force_constant_eV_per_Å2": 29.4}, {"assignment": "O–H stretch of hydrogen-bonded OH on Si", "at": "O92", "share_percent": 72, "modes": 1, "harmonic_per_cm": {"r²SCAN+rVV10": 3025, "PBEsol": 2714}, "with_anharmonicity_per_cm": 2741, "harmonic_with_D_per_cm": 2213, "bond_Å": {"r²SCAN+rVV10": 0.999, "rev-vdW-DF2": 1.011, "PBEsol": 1.024}, "force_constant_eV_per_Å2": 32.9, "hydrogen_bond": "1.76 Å from H to N"}, {"assignment": "antisymmetric C–H stretch of CH₃ on N", "at": "C112 C114 C121 C123", "modes": 4, "harmonic_per_cm": {"r²SCAN+rVV10": 3012, "rev-vdW-DF2": 2929, "PBEsol": 2941}, "range_per_cm": [3006, 3014], "with_anharmonicity_per_cm": 2859, "harmonic_with_D_per_cm": 2232, "normal_intensity_km_per_mol": {"r²SCAN+rVV10": 65, "rev-vdW-DF2": 84, "PBEsol": 26}, "in_plane_intensity_km_per_mol": {"PBEsol": 140}, "bond_Å": {"r²SCAN+rVV10": 1.099, "rev-vdW-DF2": 1.108, "PBEsol": 1.11}, "force_constant_eV_per_Å2": 28.1}, {"assignment": "symmetric C–H stretch of CH₃ on N", "at": "C112 C114 C121 C123", "modes": 4, "harmonic_per_cm": {"r²SCAN+rVV10": 2949, "rev-vdW-DF2": 2868, "PBEsol": 2885}, "range_per_cm": [2940, 2962], "by_field_per_cm": {"normal": 2943, "in_plane": 2954}, "with_anharmonicity_per_cm": 2812, "harmonic_with_D_per_cm": 2119, "normal_intensity_km_per_mol": {"r²SCAN+rVV10": 200, "rev-vdW-DF2": 340, "PBEsol": 18}, "in_plane_intensity_km_per_mol": {"PBEsol": 270}, "bond_Å": {"r²SCAN+rVV10": 1.1, "rev-vdW-DF2": 1.109, "PBEsol": 1.11}, "force_constant_eV_per_Å2": 27.9}, {"assignment": "antisymmetric deformation of CH₃ on N", "at": "C112 C114 C121 C123", "mixed_with": "umbrella of CH₃ on N (8%)", "modes": 8, "harmonic_per_cm": {"r²SCAN+rVV10": 1478, "rev-vdW-DF2": 1434, "PBEsol": 1415}, "range_per_cm": [1442, 1504], "harmonic_with_D_per_cm": 1062, "normal_intensity_km_per_mol": {"r²SCAN+rVV10": 17, "rev-vdW-DF2": 13, "PBEsol": 18}, "in_plane_intensity_km_per_mol": {"PBEsol": 75}}, {"assignment": "bend of CH on two C and Hf", "at": "C102 C103 C104 C105 C106", "share_percent": 56, "mixed_with": "C–C stretch of CH on two C and Hf (32%)", "modes": 2, "harmonic_per_cm": {"r²SCAN+rVV10": 1465, "rev-vdW-DF2": 1426, "PBEsol": 1426}, "normal_intensity_km_per_mol": {"r²SCAN+rVV10": 2.1, "rev-vdW-DF2": 3.4, "PBEsol": 0.8}, "in_plane_intensity_km_per_mol": {"PBEsol": 6.5}}, {"assignment": "umbrella of CH₃ on N", "at": "C112 C114 C121 C123", "mixed_with": "antisymmetric deformation of CH₃ on N (14%)", "modes": 4, "harmonic_per_cm": {"r²SCAN+rVV10": 1444, "rev-vdW-DF2": 1404, "PBEsol": 1381}, "range_per_cm": [1427, 1459], "harmonic_with_D_per_cm": 1075, "normal_intensity_km_per_mol": {"r²SCAN+rVV10": 1.5, "rev-vdW-DF2": 2.1, "PBEsol": 4.3}, "in_plane_intensity_km_per_mol": {"PBEsol": 27}}, {"assignment": "C–C stretch of CH on two C and Hf", "at": "C103 C104 C105 C106", "share_percent": 72, "modes": 2, "harmonic_per_cm": {"r²SCAN+rVV10": 1391, "rev-vdW-DF2": 1361, "PBEsol": 1376}, "range_per_cm": [1389, 1395], "harmonic_with_D_per_cm": 1363, "normal_intensity_km_per_mol": {"r²SCAN+rVV10": 0.0, "rev-vdW-DF2": 0.0, "PBEsol": 0.0}, "in_plane_intensity_km_per_mol": {"PBEsol": 0.2}, "bond_Å": {"r²SCAN+rVV10": 1.416, "rev-vdW-DF2": 1.421, "PBEsol": 1.419}, "force_constant_eV_per_Å2": 29.0}, {"assignment": "rock of CH₃ on N", "at": "C112 C114 C121 C123", "share_percent": 65, "mixed_with": "antisymmetric deformation of CH₃ on N (15%)", "modes": 2, "harmonic_per_cm": {"r²SCAN+rVV10": 1274, "rev-vdW-DF2": 1236, "PBEsol": 1237}, "range_per_cm": [1255, 1281], "normal_intensity_km_per_mol": {"r²SCAN+rVV10": 3.9, "rev-vdW-DF2": 4.0, "PBEsol": 1.8}, "in_plane_intensity_km_per_mol": {"PBEsol": 55}}, {"assignment": "antisymmetric N–C stretch of CH₃ on N", "at": "C112 C114", "share_percent": 64, "mixed_with": "rock of CH₃ on N (21%)", "modes": 1, "harmonic_per_cm": {"r²SCAN+rVV10": 1164, "rev-vdW-DF2": 1135, "PBEsol": 1165}, "normal_intensity_km_per_mol": {"r²SCAN+rVV10": 1.1, "rev-vdW-DF2": 0.8, "PBEsol": 3.5}, "bond_Å": {"r²SCAN+rVV10": 1.454, "rev-vdW-DF2": 1.459, "PBEsol": 1.447}, "force_constant_eV_per_Å2": 19.7}, {"assignment": "rock of CH₃ on N", "at": "C112 C114 C121 C123", "share_percent": 63, "modes": 3, "harmonic_per_cm": {"r²SCAN+rVV10": 1157, "rev-vdW-DF2": 1132, "PBEsol": 1148}, "range_per_cm": [1141, 1160]}, {"assignment": "C–C stretch of CH on two C and Hf", "at": "C103 C104 C105 C106", "share_percent": 64, "modes": 1, "harmonic_per_cm": {"r²SCAN+rVV10": 1147, "rev-vdW-DF2": 1124, "PBEsol": 1135}, "harmonic_with_D_per_cm": 1088, "normal_intensity_km_per_mol": {"r²SCAN+rVV10": 0.3, "rev-vdW-DF2": 0.1, "PBEsol": 0.4}, "in_plane_intensity_km_per_mol": {"PBEsol": 0.1}, "bond_Å": {"r²SCAN+rVV10": 1.416, "rev-vdW-DF2": 1.421, "PBEsol": 1.419}, "force_constant_eV_per_Å2": 29.0}, {"assignment": "bend of OH on Si", "at": "O92 O96", "share_percent": 47, "mixed_with": "antisymmetric N–C stretch of CH₃ on N (20%); rock of CH₃ on N (17%)", "modes": 2, "harmonic_per_cm": {"r²SCAN+rVV10": 1144, "rev-vdW-DF2": 1119}, "range_per_cm": [1117, 1149]}, {"assignment": "bend of CH on two C and Hf", "at": "C102 C103 C104 C105 C106", "share_percent": 75, "mixed_with": "C–C stretch of CH on two C and Hf (18%)", "modes": 2, "harmonic_per_cm": {"r²SCAN+rVV10": 1086, "rev-vdW-DF2": 1055, "PBEsol": 1048}, "range_per_cm": [1084, 1088], "normal_intensity_km_per_mol": {"r²SCAN+rVV10": 1.5, "rev-vdW-DF2": 1.5, "PBEsol": 0.9}, "in_plane_intensity_km_per_mol": {"PBEsol": 1.8}}, {"assignment": "rock of CH₃ on N", "at": "C112 C114 C121 C123", "share_percent": 75, "modes": 4, "harmonic_per_cm": {"r²SCAN+rVV10": 1072, "rev-vdW-DF2": 1040, "PBEsol": 1031}, "range_per_cm": [1066, 1102], "by_field_per_cm": {"normal": 1080, "in_plane": 1070}, "harmonic_with_D_per_cm": 832}, {"assignment": "bend of OH on Si", "at": "O98", "share_percent": 62, "mixed_with": "Si–O stretch of OH on Si (16%)", "modes": 1, "harmonic_per_cm": {"r²SCAN+rVV10": 1059, "rev-vdW-DF2": 1047, "PBEsol": 1070}, "harmonic_with_D_per_cm": 792}, {"assignment": "bend of CH on two C and Hf", "at": "C102 C103 C104 C105 C106", "share_percent": 58, "mixed_with": "C–C stretch of CH on two C and Hf (34%)", "modes": 2, "harmonic_per_cm": {"r²SCAN+rVV10": 1037, "rev-vdW-DF2": 1008, "PBEsol": 1005}, "range_per_cm": [1031, 1039], "harmonic_with_D_per_cm": 787}, {"assignment": "Si–O stretch of OH on Si", "at": "O92 O98", "share_percent": 68, "modes": 2, "harmonic_per_cm": {"r²SCAN+rVV10": 1002, "rev-vdW-DF2": 974, "PBEsol": 989}, "range_per_cm": [982, 1008], "by_field_per_cm": {"normal": 1008, "in_plane": 990}, "harmonic_with_D_per_cm": 1007, "bond_Å": {"r²SCAN+rVV10": 1.601, "rev-vdW-DF2": 1.613, "PBEsol": 1.607}, "force_constant_eV_per_Å2": 30.5}, {"assignment": "Si–O stretch of O on Hf and Si", "at": "O100", "share_percent": 51, "mixed_with": "Si–O stretch of OH on Si (24%)", "modes": 1, "harmonic_per_cm": {"r²SCAN+rVV10": 984, "rev-vdW-DF2": 949, "PBEsol": 957}, "harmonic_with_D_per_cm": 984, "bond_Å": {"r²SCAN+rVV10": 1.613, "rev-vdW-DF2": 1.627, "PBEsol": 1.626}, "force_constant_eV_per_Å2": 26.0}, {"assignment": "symmetric N–C stretch of CH₃ on N", "at": "C112 C121 C123", "share_percent": 67, "modes": 2, "harmonic_per_cm": {"r²SCAN+rVV10": 943, "rev-vdW-DF2": 918, "PBEsol": 941}, "harmonic_with_D_per_cm": 821, "bond_Å": {"r²SCAN+rVV10": 1.461, "rev-vdW-DF2": 1.466, "PBEsol": 1.456}, "force_constant_eV_per_Å2": 18.9}, {"assignment": "Si–O stretch of OH on Si", "at": "O96", "share_percent": 77, "modes": 1, "harmonic_per_cm": {"r²SCAN+rVV10": 925, "rev-vdW-DF2": 895, "PBEsol": 907}, "harmonic_with_D_per_cm": 923, "normal_intensity_km_per_mol": {"r²SCAN+rVV10": 1.3, "rev-vdW-DF2": 1.2, "PBEsol": 1.6}, "bond_Å": {"r²SCAN+rVV10": 1.633, "rev-vdW-DF2": 1.647, "PBEsol": 1.646}, "force_constant_eV_per_Å2": 25.1}, {"assignment": "bend of CH on two C and Hf", "at": "C102 C103 C104 C105 C106", "modes": 2, "harmonic_per_cm": {"r²SCAN+rVV10": 919, "rev-vdW-DF2": 889, "PBEsol": 886}, "range_per_cm": [907, 920], "harmonic_with_D_per_cm": 742, "normal_intensity_km_per_mol": {"r²SCAN+rVV10": 0.2, "rev-vdW-DF2": 0.1, "PBEsol": 0.2}}, {"assignment": "torsion of OH on Si", "at": "O92", "modes": 1, "harmonic_per_cm": {"r²SCAN+rVV10": 896, "rev-vdW-DF2": 871, "PBEsol": 921}, "harmonic_with_D_per_cm": 648, "normal_intensity_km_per_mol": {"r²SCAN+rVV10": 1.0, "rev-vdW-DF2": 0.6, "PBEsol": 5.9}}, {"assignment": "skeletal bend at CH on two C and Hf", "at": "C102 C103 C104 C105", "share_percent": 55, "mixed_with": "skeletal bend at Hf on five C, two N and O (22%); bend of CH on two C and Hf (18%)", "modes": 2, "harmonic_per_cm": {"r²SCAN+rVV10": 862, "rev-vdW-DF2": 836, "PBEsol": 830}, "normal_intensity_km_per_mol": {"r²SCAN+rVV10": 0.2, "rev-vdW-DF2": 0.0, "PBEsol": 0.0}}, {"assignment": "bend of CH on two C and Hf", "at": "C102 C103 C104 C105 C106", "modes": 3, "harmonic_per_cm": {"r²SCAN+rVV10": 822, "rev-vdW-DF2": 796, "PBEsol": 793}, "range_per_cm": [812, 827], "harmonic_with_D_per_cm": 633}, {"assignment": "skeletal bend at CH on two C and Hf", "at": "C102 C103 C104 C105", "share_percent": 80, "modes": 2, "harmonic_per_cm": {"r²SCAN+rVV10": 631, "rev-vdW-DF2": 607, "PBEsol": 613}, "harmonic_with_D_per_cm": 554, "normal_intensity_km_per_mol": {"r²SCAN+rVV10": 0.4, "rev-vdW-DF2": 0.4, "PBEsol": 0.1}}, {"assignment": "Hf–N stretch of N on two C and Hf", "at": "N113", "share_percent": 43, "mixed_with": "rock of CH₃ on N (22%); symmetric N–C stretch of CH₃ on N (18%)", "modes": 1, "harmonic_per_cm": {"r²SCAN+rVV10": 552, "rev-vdW-DF2": 534, "PBEsol": 529}, "harmonic_with_D_per_cm": 488, "bond_Å": {"r²SCAN+rVV10": 2.006, "rev-vdW-DF2": 2.015, "PBEsol": 1.999}, "force_constant_eV_per_Å2": 19.8}, {"assignment": "Hf–N stretch of N on two C and Hf", "at": "N122", "share_percent": 46, "mixed_with": "skeletal bend at N on two C and Hf (26%)", "modes": 1, "harmonic_per_cm": {"r²SCAN+rVV10": 509, "rev-vdW-DF2": 491, "PBEsol": 485}, "harmonic_with_D_per_cm": 452, "normal_intensity_km_per_mol": {"r²SCAN+rVV10": 1.4, "rev-vdW-DF2": 1.7, "PBEsol": 3.3}, "bond_Å": {"r²SCAN+rVV10": 2.083, "rev-vdW-DF2": 2.095, "PBEsol": 2.096}, "force_constant_eV_per_Å2": 13.3}, {"assignment": "torsion of CH₃ on N", "at": "C112 C114", "share_percent": 49, "mixed_with": "antisymmetric Hf–N stretch of N on two C and Hf (17%); rock of CH₃ on N (17%)", "modes": 1, "harmonic_per_cm": {"r²SCAN+rVV10": 341, "rev-vdW-DF2": 327, "PBEsol": 315}, "harmonic_with_D_per_cm": 299, "lower_modes": "Most of the intensity with this assignment is in modes under 300 cm⁻¹, which aren't given, if all three directions of the field are summed."}, {"assignment": "skeletal bend at N on two C and Hf", "at": "N113", "share_percent": 45, "mixed_with": "skeletal bend at Hf on five C, two N and O (17%)", "coupling_percent": 5, "modes": 1, "harmonic_per_cm": {"r²SCAN+rVV10": 315, "rev-vdW-DF2": 306, "PBEsol": 297}, "harmonic_with_D_per_cm": 280}], "strongest_left_out_for_their_coupling": ["skeletal bend at N on two C and Hf", "skeletal bend at Hf on five C, two N and O", "torsion of OH on Si", "Hf–O stretch of O on Hf and Si"], "agreement": "rev-vdW-DF2's wavenumbers lie a mean 2.9% below r²SCAN+rVV10's, and it agrees on the order of 105 of 105 pairs of bands 20 to 200 cm⁻¹ apart. PBEsol's wavenumbers lie a mean 3.1% below r²SCAN+rVV10's, and it agrees on the order of 95 of 99 pairs of bands 20 to 200 cm⁻¹ apart."}, "after_the_step": {"moving_atoms": "HfSi₄C₇H₁₃NO₄", "modes_given": "50 of 90", "bands": [{"assignment": "O–H stretch of hydrogen-bonded OH on Si", "at": "O98", "modes": 1, "harmonic_per_cm": {"r²SCAN+rVV10": 3347, "rev-vdW-DF2": 3209, "PBEsol": 3087}, "with_anharmonicity_per_cm": 3083, "harmonic_with_D_per_cm": 2440, "bond_Å": {"r²SCAN+rVV10": 0.983, "rev-vdW-DF2": 0.996, "PBEsol": 1.004}, "force_constant_eV_per_Å2": 38.7, "hydrogen_bond": "1.66 Å from H to O"}, {"assignment": "C–H stretch of CH on two C and Hf", "at": "C102 C103 C104 C105 C106", "modes": 5, "harmonic_per_cm": {"r²SCAN+rVV10": 3222, "rev-vdW-DF2": 3141, "PBEsol": 3140}, "range_per_cm": [3198, 3229], "with_anharmonicity_per_cm": 3098, "harmonic_with_D_per_cm": 2394, "normal_intensity_km_per_mol": {"r²SCAN+rVV10": 4.0, "rev-vdW-DF2": 3.3, "PBEsol": 8.6}, "in_plane_intensity_km_per_mol": {"PBEsol": 15}, "bond_Å": {"r²SCAN+rVV10": 1.082, "rev-vdW-DF2": 1.09, "PBEsol": 1.092}, "force_constant_eV_per_Å2": 33.6}, {"assignment": "O–H stretch of hydrogen-bonded OH on Si", "at": "O92", "modes": 1, "harmonic_per_cm": {"r²SCAN+rVV10": 3171, "rev-vdW-DF2": 3047, "PBEsol": 2913}, "with_anharmonicity_per_cm": 2870, "harmonic_with_D_per_cm": 2316, "bond_Å": {"r²SCAN+rVV10": 0.992, "rev-vdW-DF2": 1.004, "PBEsol": 1.014}, "force_constant_eV_per_Å2": 35.5, "hydrogen_bond": "1.81 Å from H to N"}, {"assignment": "antisymmetric C–H stretch of CH₃ on N", "at": "C114", "modes": 1, "harmonic_per_cm": {"r²SCAN+rVV10": 3107, "rev-vdW-DF2": 3022, "PBEsol": 3034}, "with_anharmonicity_per_cm": 2980, "harmonic_with_D_per_cm": 2299, "normal_intensity_km_per_mol": {"r²SCAN+rVV10": 0.3, "rev-vdW-DF2": 1.4, "PBEsol": 0.0}, "in_plane_intensity_km_per_mol": {"PBEsol": 3.2}, "bond_Å": {"r²SCAN+rVV10": 1.092, "rev-vdW-DF2": 1.1, "PBEsol": 1.102}, "force_constant_eV_per_Å2": 30.3}, {"assignment": "antisymmetric C–H stretch of CH₃ on N", "at": "C112", "modes": 1, "harmonic_per_cm": {"r²SCAN+rVV10": 3064, "rev-vdW-DF2": 2982, "PBEsol": 2984}, "with_anharmonicity_per_cm": 2928, "harmonic_with_D_per_cm": 2269, "normal_intensity_km_per_mol": {"r²SCAN+rVV10": 5.0, "rev-vdW-DF2": 5.6, "PBEsol": 1.2}, "in_plane_intensity_km_per_mol": {"PBEsol": 17}, "bond_Å": {"r²SCAN+rVV10": 1.096, "rev-vdW-DF2": 1.104, "PBEsol": 1.107}, "force_constant_eV_per_Å2": 29.1}, {"assignment": "antisymmetric C–H stretch of CH₃ on N", "at": "C112 C114", "modes": 2, "harmonic_per_cm": {"r²SCAN+rVV10": 3013, "rev-vdW-DF2": 2929, "PBEsol": 2941}, "range_per_cm": [3012, 3019], "with_anharmonicity_per_cm": 2883, "harmonic_with_D_per_cm": 2228, "normal_intensity_km_per_mol": {"r²SCAN+rVV10": 9.4, "rev-vdW-DF2": 6.5, "PBEsol": 19}, "in_plane_intensity_km_per_mol": {"PBEsol": 98}, "bond_Å": {"r²SCAN+rVV10": 1.098, "rev-vdW-DF2": 1.107, "PBEsol": 1.109}, "force_constant_eV_per_Å2": 28.3}, {"assignment": "symmetric C–H stretch of CH₃ on N", "at": "C112 C114", "modes": 2, "harmonic_per_cm": {"r²SCAN+rVV10": 2953, "rev-vdW-DF2": 2873, "PBEsol": 2873}, "range_per_cm": [2950, 2954], "with_anharmonicity_per_cm": 2820, "harmonic_with_D_per_cm": 2122, "normal_intensity_km_per_mol": {"r²SCAN+rVV10": 110, "rev-vdW-DF2": 110, "PBEsol": 320}, "in_plane_intensity_km_per_mol": {"PBEsol": 350}, "bond_Å": {"r²SCAN+rVV10": 1.1, "rev-vdW-DF2": 1.109, "PBEsol": 1.111}, "force_constant_eV_per_Å2": 27.8}, {"assignment": "antisymmetric deformation of CH₃ on N", "at": "C112 C114", "modes": 4, "harmonic_per_cm": {"r²SCAN+rVV10": 1489, "rev-vdW-DF2": 1445, "PBEsol": 1419}, "range_per_cm": [1469, 1510], "by_field_per_cm": {"normal": 1504, "in_plane": 1486}, "harmonic_with_D_per_cm": 1069, "normal_intensity_km_per_mol": {"r²SCAN+rVV10": 7.3, "rev-vdW-DF2": 6.5, "PBEsol": 7.7}, "in_plane_intensity_km_per_mol": {"PBEsol": 34}}, {"assignment": "bend of CH on two C and Hf", "at": "C102 C103 C104 C105 C106", "share_percent": 49, "mixed_with": "C–C stretch of CH on two C and Hf (35%)", "modes": 2, "harmonic_per_cm": {"r²SCAN+rVV10": 1465, "rev-vdW-DF2": 1427, "PBEsol": 1427}, "normal_intensity_km_per_mol": {"r²SCAN+rVV10": 0.8, "rev-vdW-DF2": 0.7, "PBEsol": 1.0}, "in_plane_intensity_km_per_mol": {"PBEsol": 12}}, {"assignment": "umbrella of CH₃ on N", "at": "C112 C114", "modes": 2, "harmonic_per_cm": {"r²SCAN+rVV10": 1451, "rev-vdW-DF2": 1411, "PBEsol": 1385}, "range_per_cm": [1432, 1455], "normal_intensity_km_per_mol": {"r²SCAN+rVV10": 1.0, "rev-vdW-DF2": 1.0, "PBEsol": 2.1}, "in_plane_intensity_km_per_mol": {"PBEsol": 3.1}}, {"assignment": "C–C stretch of CH on two C and Hf", "at": "C103 C104 C105 C106", "share_percent": 72, "modes": 2, "harmonic_per_cm": {"r²SCAN+rVV10": 1390, "rev-vdW-DF2": 1359, "PBEsol": 1373}, "harmonic_with_D_per_cm": 1361, "normal_intensity_km_per_mol": {"r²SCAN+rVV10": 0.0, "rev-vdW-DF2": 0.0, "PBEsol": 0.0}, "in_plane_intensity_km_per_mol": {"PBEsol": 0.6}, "bond_Å": {"r²SCAN+rVV10": 1.416, "rev-vdW-DF2": 1.422, "PBEsol": 1.42}, "force_constant_eV_per_Å2": 28.9}, {"assignment": "bend of CH on two C and Hf", "at": "C102 C103 C104 C105 C106", "modes": 1, "harmonic_per_cm": {"r²SCAN+rVV10": 1282, "rev-vdW-DF2": 1245, "PBEsol": 1231}, "harmonic_with_D_per_cm": 1006, "normal_intensity_km_per_mol": {"r²SCAN+rVV10": 0.2, "rev-vdW-DF2": 0.2, "PBEsol": 0.1}, "in_plane_intensity_km_per_mol": {"PBEsol": 0.0}}, {"assignment": "rock of CH₃ on N", "at": "C112 C114", "share_percent": 72, "mixed_with": "antisymmetric deformation of CH₃ on N (16%)", "modes": 1, "harmonic_per_cm": {"r²SCAN+rVV10": 1261, "rev-vdW-DF2": 1221, "PBEsol": 1212}, "normal_intensity_km_per_mol": {"r²SCAN+rVV10": 1.3, "rev-vdW-DF2": 1.5, "PBEsol": 1.5}, "in_plane_intensity_km_per_mol": {"PBEsol": 15}}, {"assignment": "rock of CH₃ on N", "at": "C112 C114", "share_percent": 68, "mixed_with": "bend of OH on Si (24%)", "modes": 1, "harmonic_per_cm": {"r²SCAN+rVV10": 1157, "rev-vdW-DF2": 1123, "PBEsol": 1108}, "harmonic_with_D_per_cm": 928, "normal_intensity_km_per_mol": {"r²SCAN+rVV10": 0.7, "rev-vdW-DF2": 0.1, "PBEsol": 2.7}}, {"assignment": "C–C stretch of CH on two C and Hf", "at": "C103 C104 C105 C106", "share_percent": 63, "modes": 1, "harmonic_per_cm": {"r²SCAN+rVV10": 1148, "rev-vdW-DF2": 1123, "PBEsol": 1134}, "harmonic_with_D_per_cm": 1089, "normal_intensity_km_per_mol": {"r²SCAN+rVV10": 1.4, "rev-vdW-DF2": 2.1, "PBEsol": 5.9}, "in_plane_intensity_km_per_mol": {"PBEsol": 1.5}, "bond_Å": {"r²SCAN+rVV10": 1.416, "rev-vdW-DF2": 1.422, "PBEsol": 1.42}, "force_constant_eV_per_Å2": 28.9}, {"assignment": "bend of OH on Si", "at": "O92 O98", "share_percent": 72, "mixed_with": "rock of CH₃ on N (16%)", "modes": 2, "harmonic_per_cm": {"r²SCAN+rVV10": 1143, "rev-vdW-DF2": 1122, "PBEsol": 1135}, "range_per_cm": [1137, 1164], "by_field_per_cm": {"normal": 1140, "in_plane": 1148}, "harmonic_with_D_per_cm": 845}, {"assignment": "antisymmetric N–C stretch of CH₃ on N", "at": "C112 C114", "share_percent": 55, "mixed_with": "rock of CH₃ on N (30%)", "modes": 1, "harmonic_per_cm": {"r²SCAN+rVV10": 1138, "rev-vdW-DF2": 1111, "PBEsol": 1136}, "bond_Å": {"r²SCAN+rVV10": 1.465, "rev-vdW-DF2": 1.47, "PBEsol": 1.46}, "force_constant_eV_per_Å2": 18.6}, {"assignment": "rock of CH₃ on N", "at": "C112 C114", "modes": 1, "harmonic_per_cm": {"r²SCAN+rVV10": 1110, "rev-vdW-DF2": 1076, "PBEsol": 1060}, "harmonic_with_D_per_cm": 845, "normal_intensity_km_per_mol": {"r²SCAN+rVV10": 0.1, "rev-vdW-DF2": 0.1, "PBEsol": 0.2}, "in_plane_intensity_km_per_mol": {"PBEsol": 0.3}}, {"assignment": "bend of CH on two C and Hf", "at": "C102 C103 C104 C105 C106", "share_percent": 75, "mixed_with": "C–C stretch of CH on two C and Hf (19%)", "modes": 2, "harmonic_per_cm": {"r²SCAN+rVV10": 1088, "rev-vdW-DF2": 1058, "PBEsol": 1056}, "range_per_cm": [1081, 1088]}, {"assignment": "rock of CH₃ on N", "at": "C112 C114", "share_percent": 45, "mixed_with": "antisymmetric N–C stretch of CH₃ on N (41%)", "modes": 1, "harmonic_per_cm": {"r²SCAN+rVV10": 1070, "rev-vdW-DF2": 1037, "PBEsol": 1034}, "harmonic_with_D_per_cm": 831, "normal_intensity_km_per_mol": {"r²SCAN+rVV10": 0.4, "rev-vdW-DF2": 0.2, "PBEsol": 0.0}}, {"assignment": "bend of CH on two C and Hf", "at": "C102 C103 C104 C105 C106", "share_percent": 53, "mixed_with": "C–C stretch of CH on two C and Hf (33%)", "modes": 2, "harmonic_per_cm": {"r²SCAN+rVV10": 1035, "rev-vdW-DF2": 1007, "PBEsol": 1007}, "harmonic_with_D_per_cm": 787}, {"assignment": "Si–O stretch of O on Hf and Si", "at": "O96 O100", "share_percent": 54, "mixed_with": "Si–O stretch of OH on Si (30%)", "modes": 1, "harmonic_per_cm": {"r²SCAN+rVV10": 1020, "rev-vdW-DF2": 987, "PBEsol": 998}, "harmonic_with_D_per_cm": 1019, "bond_Å": {"r²SCAN+rVV10": 1.616, "rev-vdW-DF2": 1.63, "PBEsol": 1.629}, "force_constant_eV_per_Å2": 25.5}, {"assignment": "Si–O stretch of OH on Si", "at": "O92 O98", "share_percent": 67, "mixed_with": "Si–O stretch of O on Hf and Si (22%)", "modes": 2, "harmonic_per_cm": {"r²SCAN+rVV10": 974, "rev-vdW-DF2": 943, "PBEsol": 956}, "range_per_cm": [965, 987], "harmonic_with_D_per_cm": 973, "bond_Å": {"r²SCAN+rVV10": 1.608, "rev-vdW-DF2": 1.62, "PBEsol": 1.614}, "force_constant_eV_per_Å2": 29.5}, {"assignment": "Si–O stretch of O on Hf and Si", "at": "O96 O100", "share_percent": 59, "modes": 1, "harmonic_per_cm": {"r²SCAN+rVV10": 931, "rev-vdW-DF2": 895, "PBEsol": 899}, "harmonic_with_D_per_cm": 931, "bond_Å": {"r²SCAN+rVV10": 1.618, "rev-vdW-DF2": 1.632, "PBEsol": 1.632}, "force_constant_eV_per_Å2": 25.1}, {"assignment": "symmetric N–C stretch of CH₃ on N", "at": "C112 C114", "share_percent": 69, "modes": 1, "harmonic_per_cm": {"r²SCAN+rVV10": 926, "rev-vdW-DF2": 904, "PBEsol": 923}, "harmonic_with_D_per_cm": 818, "bond_Å": {"r²SCAN+rVV10": 1.467, "rev-vdW-DF2": 1.472, "PBEsol": 1.462}, "force_constant_eV_per_Å2": 18.2}, {"assignment": "bend of CH on two C and Hf", "at": "C103 C104 C105 C106", "modes": 2, "harmonic_per_cm": {"r²SCAN+rVV10": 920, "rev-vdW-DF2": 891, "PBEsol": 891}, "range_per_cm": [912, 941], "harmonic_with_D_per_cm": 737, "normal_intensity_km_per_mol": {"r²SCAN+rVV10": 1.6, "rev-vdW-DF2": 0.6, "PBEsol": 0.8}}, {"assignment": "skeletal bend at CH on two C and Hf", "at": "C102 C103 C104 C105", "share_percent": 51, "mixed_with": "bend of CH on two C and Hf (25%); skeletal bend at Hf on five C, N and two O (19%)", "modes": 2, "harmonic_per_cm": {"r²SCAN+rVV10": 860, "rev-vdW-DF2": 833, "PBEsol": 829}, "range_per_cm": [859, 864], "normal_intensity_km_per_mol": {"r²SCAN+rVV10": 0.2, "rev-vdW-DF2": 0.3, "PBEsol": 2.5}}, {"assignment": "bend of CH on two C and Hf", "at": "C102 C103 C104 C105 C106", "modes": 3, "harmonic_per_cm": {"r²SCAN+rVV10": 830, "rev-vdW-DF2": 805, "PBEsol": 805}, "range_per_cm": [815, 842], "by_field_per_cm": {"normal": 828, "in_plane": 833}, "harmonic_with_D_per_cm": 641}, {"assignment": "torsion of OH on Si", "at": "O92", "modes": 1, "harmonic_per_cm": {"r²SCAN+rVV10": 810, "rev-vdW-DF2": 795, "PBEsol": 854}, "harmonic_with_D_per_cm": 586}, {"assignment": "Hf–N stretch of N on two C and Hf", "at": "N113", "share_percent": 46, "mixed_with": "skeletal bend at N on two C and Hf (25%)", "coupling_percent": 5, "modes": 1, "harmonic_per_cm": {"r²SCAN+rVV10": 522, "rev-vdW-DF2": 502, "PBEsol": 498}, "harmonic_with_D_per_cm": 471, "normal_intensity_km_per_mol": {"r²SCAN+rVV10": 1.6, "rev-vdW-DF2": 1.6, "PBEsol": 3.1}, "bond_Å": {"r²SCAN+rVV10": 2.073, "rev-vdW-DF2": 2.086, "PBEsol": 2.081}, "force_constant_eV_per_Å2": 13.5}], "strongest_left_out_for_their_coupling": ["skeletal bend at CH on two C and Hf", "torsion of OH on Si", "skeletal bend at Hf on five C, N and two O", "symmetric Hf–O stretch of O on Hf and Si", "Hf–O stretch of O on Hf and Si", "skeletal bend at N on two C and Hf"], "agreement": "rev-vdW-DF2's wavenumbers lie a mean 2.9% below r²SCAN+rVV10's, and it agrees on the order of 111 of 111 pairs of bands 20 to 200 cm⁻¹ apart. PBEsol's wavenumbers lie a mean 2.9% below r²SCAN+rVV10's, and it agrees on the order of 104 of 111 pairs of bands 20 to 200 cm⁻¹ apart."}, "difference_spectrum": {"about": "r²SCAN+rVV10's harmonic spectrum of the moving groups alone, after the step less before, for a field along the normal, with Gaussian lines 20 cm⁻¹ wide at half height. These are its largest peaks above 1050 cm⁻¹ that come from the bands given, each as the km/mol of one line of the same height. A band that only shifts makes a loss beside a gain, though one of the two can be too low or too weak to be listed. Gases aren't included. Nor are any groups that were held, whose intensities can change by as much or more, as an adsorbate screens or turns them.", "peaks": [{"per_cm": 3534, "mostly": "O–H stretch of hydrogen-bonded OH on Si"}, {"per_cm": 3347, "mostly": "O–H stretch of hydrogen-bonded OH on Si"}, {"per_cm": 3171, "mostly": "O–H stretch of hydrogen-bonded OH on Si"}, {"per_cm": 3109, "mostly": "antisymmetric C–H stretch of CH₃ on N"}, {"per_cm": 3025, "mostly": "O–H stretch of hydrogen-bonded OH on Si"}, {"per_cm": 2960, "gain": 35, "mostly": "symmetric C–H stretch of CH₃ on N"}, {"per_cm": 2940, "loss": 140, "mostly": "symmetric C–H stretch of CH₃ on N"}, {"per_cm": 1478, "loss": 6.5, "mostly": "antisymmetric deformation of CH₃ on N"}, {"per_cm": 1444, "loss": 5.1, "mostly": "antisymmetric deformation of CH₃ on N"}, {"per_cm": 1154, "mostly": "bend of OH on Si"}, {"per_cm": 1135, "mostly": "bend of OH on Si"}, {"per_cm": 1063, "mostly": "bend of OH on Si"}], "held_groups": "By PBEsol's forces in fields of ±0.1 V/Å, and with each bond as a local mode, the held bonds' stretches' summed normal intensity goes from 15 to 29 km/mol for 2 O–H."}, "run_times": ["r²SCAN+rVV10 relaxation in VASP, after a rough warm-up in PBEsol, 2 runs (119 to 129 atoms): 3,038 to 3,181 s each on 32 vCPUs (AMD EPYC).", "r²SCAN+rVV10 force constants and dipole derivatives by finite differences in VASP, after a rough warm-up in PBEsol, 26 runs (119 to 129 atoms): 1,097 to 7,857 s each on 32 vCPUs (AMD EPYC, Intel Xeon).", "rev-vdW-DF2 relaxation in VASP, after a rough warm-up in PBEsol, 2 runs (119 to 129 atoms): 2,193 to 2,853 s each on 16 vCPUs (AMD EPYC).", "rev-vdW-DF2 force constants and dipole derivatives by finite differences in VASP, after a rough warm-up in PBEsol, 18 runs (119 to 129 atoms): 940 to 9,606 s each on 16 vCPUs (AMD EPYC, Intel Xeon).", "PBEsol relaxation in VASP, after a rough warm-up in PBEsol, 2 runs (119 to 129 atoms): 2,660 to 5,764 s each on 16 vCPUs (AMD EPYC).", "PBEsol force constants and dipole derivatives by finite differences in VASP, after a rough warm-up in PBEsol, 18 runs (119 to 129 atoms): 613 to 4,761 s each on 16 vCPUs (AMD EPYC, Intel Xeon).", "PBEsol Born charges by perturbation theory in VASP, after a rough warm-up in PBEsol, 2 runs (119 to 129 atoms): 2,054 to 2,182 s each on 16 vCPUs (AMD EPYC).", "PBEsol forces in two fields along the normal in VASP, after a rough warm-up in PBEsol, 2 runs (119 to 129 atoms): 297 to 577 s each on 16 vCPUs (AMD EPYC)."]}